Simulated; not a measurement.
{"fragment": "NH2NH", "formula": "H3N2", "face": "Ru(10-15)", "about": "Part of a network of reactions for the thermal atomic layer deposition of Ru on itself. The slab was cut from the crystal at rev-vdW-DF2's lattice (a = 2.711, c = 4.276 Å), and is 7.2 Å thick, with its lowest 50% of atoms held. It has narrow (0001) terraces, between steps of both close-packed sorts. In rev-vdW-DF2's tests of this slab with Cl, CO and an adatom, a finer k-mesh than the energies' moved an energy of adsorption by up to 0.01 eV (0.6%), a wider cell (where the site was the same) by 0.01 eV (0.6%), and more held layers by 0.13 eV (7.0%), where the percentages are of those energies' mean size.", "method": "Plane-wave PAW DFT. rev-vdW-DF2 made the structures and vibrations, from starts that learned potentials proposed, and r²SCAN+rVV10, optB88-vdW and RPBE are single points on those structures. optB88-vdW is close kin to rev-vdW-DF2, so their agreement shows little, and RPBE has no dispersion, so it binds large fragments too weakly. A star marks what is adsorbed. Each fragment is alone in its cell on a clean face, where a film that grows is crowded and rough. Energies are electronic, with no zero-point energy unless they say so. The slab is Ru80, with its lowest 40 atoms held, in a cell of 1.35 nm² by 22.5 Å, with a dipole correction. Its k-mesh is 2×2 shifted for structures and 3×3 for energies, which are extrapolated from a Gaussian smearing of 0.2 eV. Each energy had a search for lower electronic states. rev-vdW-DF2's also tested for a magnet, and the other methods have spin only where it found one. Free molecules and solids were relaxed in rev-vdW-DF2 too, in cells and meshes of their own, and each method has one cutoff for them and the slab. Atoms count as bonded within 1.22 times the sum of their covalent radii plus 0.1 Å, and hollows of different stacking aren't told apart. Wavenumbers are with the slab held still, so by the reduced mass the stretch of a bond to one of its atoms is too low, by up to about half where that atom is much the lighter.", "search": "The learned potential PET-MAD relaxed 40 starts, which were made by docking it at random sites. It then tried 16 changes to the lowest. Another learned potential relaxed 96 more starts. DFT relaxed 5 of the proposed structures.", "known_errors": ["Against 9 binding energies of H, O and small molecules on Ru, Rh and Ir, derived from measurements, the mean absolute error was 0.33 eV (29% of the mean size) in rev-vdW-DF2, 0.49 (43%) in r²SCAN+rVV10, 0.33 (29%) in optB88-vdW and 0.29 (25%) in RPBE. In rev-vdW-DF2, all of them were too strong. RPBE's error is mostly that of NH₃ and two alkanes, which it binds too weakly or not at all. In rev-vdW-DF2, 7 differences between them of over 0.2 eV (0.61 on average) were 25% off, and 100% had the right sign. So rev-vdW-DF2 missed our pass mark (0.2 eV and 25%, with differences under 50% off and 85% right in sign). Trends between faces are barely tested. No measured case had a halogen, a precursor or a large ligand, or was on Mo or a compound.", "A random 75 early fragments were searched again, about three times as hard and from another seed. In rev-vdW-DF2 that found a state over 0.1 eV lower (3% of a mean formation energy) in 6 of them, by at most 0.8 eV. The larger ones among them had had about 50 to 65 starts on PET-MAD, where later ones have 112."], "formation_energy_eV": {"reaction": "2 NH3(g) → NH2NH* + 1.5 H2(g)", "rev-vdW-DF2": -0.06, "r²SCAN+rVV10": -0.06, "optB88-vdW": -0.03, "RPBE": 0.94, "range": "1.00 eV, 367% of their mean size (0.03 eV without RPBE)", "signs": "differ, but only by RPBE's"}, "in_rev-vdW-DF2": {"bonded": "N to 2 Ru; N to 1 Ru", "bonds_to_the_slab_Å": {"N1–Ru(s)": [2.12, 2.12], "N3–Ru(s)": [2.18]}, "own_bonds_Å": {"N1–H2": 1.03, "N1–N3": 1.45, "N3–H4": 1.03, "N3–H5": 1.03}, "bader_charge_e": -0.28, "bader_charges_e": {"N1": -0.72, "H2": 0.36, "N3": -0.68, "H4": 0.38, "H5": 0.38}, "work_function_eV": {"clean": 4.87, "with_it": 4.22}, "d_band_centre_of_the_bonded_atoms_when_clean_eV": -1.42, "largest_move_of_a_slab_atom_Å": 0.04, "wavenumbers_cm-1": "190 202 331 385 465 611 685 889 1015 1183 1280 1550 3269 3308 3369", "poses_and_their_eV_above_it_on_the_structures_mesh": [["N to 2 Ru; N to 1 Ru", 0.0], ["N to 2 Ru; N to 1 Ru", 0.08], ["N to 2 Ru; N to 1 Ru", 0.17], ["N to 1 Ru (×2)", 0.18], ["N to 2 Ru", 0.38]], "structure_Å": "N1 0.00 0.00 1.50; H2 -0.33 -0.04 2.48; N3 1.44 0.16 1.42; H4 1.76 1.04 1.83; H5 1.94 -0.64 1.83; Ru(s) -0.87 1.25 0.02; Ru(s) -0.58 -1.41 0.02; Ru(s) 1.42 0.15 -0.76"}, "run_times": ["a search for a fragment's poses with the learned potential PET-MAD (85 atoms): 270 s on 16 vCPUs (Intel Xeon).", "relaxations with a learned potential, and not DFT (85 atoms): 21 s on one shared H100.", "rev-vdW-DF2 relaxation of a slab, 6 runs (80 to 85 atoms): 45 to 175 s each on 16 vCPUs (AMD EPYC, Intel Xeon).", "rev-vdW-DF2 single point on a slab, with a search for lower electronic states, 3 runs (80 to 85 atoms): 29 to 482 s each on 16 vCPUs (AMD EPYC).", "r²SCAN+rVV10 single point on a slab, with a search for lower electronic states, 2 runs (80 to 85 atoms): 156 to 228 s each on 16 vCPUs (AMD EPYC).", "optB88-vdW single point on a slab, with a search for lower electronic states, 2 runs (80 to 85 atoms): 54 to 89 s each on 16 vCPUs (AMD EPYC, Intel Xeon).", "RPBE single point on a slab, with a search for lower electronic states, 2 runs (80 to 85 atoms): 37 to 42 s each on 16 vCPUs (AMD EPYC).", "rev-vdW-DF2 force constants of an adsorbate by finite differences in the DFT code (85 atoms): 881 s on 16 vCPUs (AMD EPYC)."]}